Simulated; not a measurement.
{"molecule": "Si(NEt2)2", "what": "How bis(diethylamido)silicon ionises, takes up an electron and breaks into ions, in the gas", "formula": "C8H20N2Si", "ligands": {"NEt2": "diethylamido"}, "about": "Each species is calculated as one molecule in vacuum, in its lowest form found. Molecules are chosen to fill series, and some have never been made.", "series": ["The ions of M(NEt2)2, in the gas", "The ions of Si(NEt2)X, in the gas", "The ions of SiX2, in the gas", "The ions of SiHₙ(NEt2)2, in the gas", "The ions of SiH₂₋ₙ(NEt2)ₙ, in the gas", "The ions of SiMe₂₋ₙ(NEt2)ₙ, in the gas", "Ions by the loss of NEt2 from M(NEt2)2, in the gas", "Ions by the loss of NEt2 from Si(NEt2)X, in the gas", "Ions by the loss of X from Si(NEt2)X, in the gas", "Ions by the loss of X from SiX2, in the gas", "Ions by the loss of NEt2 from SiHₙ(NEt2)2, in the gas"], "method": {"program": "PySCF 2.15.1, with density fitting. Our own code converges most of its orbitals, by direct minimisation, moves the atoms, and does some of its sums in a faster order.", "structures": "Relaxed in ωB97X-D3(BJ) and def2-TZVP (def2-SVP on C and H past 12 atoms), with core potentials beyond Kr, and with diffuse s and p functions for an anion. Differences of its forces gave the harmonic vibrations. Hirshfeld's charges and spins rest on spherical, spin-restricted Hartree–Fock atoms in their ground configurations, with fractional fillings.", "search": "A neutral's shapes, conformers and spins were searched with the learned potential OrbMol-v2, and then with DFT. Each ion was relaxed in its likely spins, first in def2-SVP, from the neutral's structure, from forms that the potential proposed and, with up to 8 atoms, from stretched and bent ones. It's the lowest form that any start reached, even if its bonds changed. Other isomers weren't searched for, and may lie lower.", "energies": "Differences of single points on those structures, with all electrons and scalar relativity (X2C), in x2c-TZVPPall with diffuse s, p and d functions (on H, x2c-TZVPall with a diffuse s). Each electronic state is the lowest found in ωB97X-D3(BJ), and the other methods start from it. Open shells are unrestricted, and so is a singlet where that was found to lower it. The main method is ωB97M-V, whose VV10 term is added after convergence, and B2GP-PLYP is a double hybrid. Each species has the spin that is lowest in ωB97M-V, unless all three other functionals put another lower. PBE0, and r²SCAN more so, tend to spread a hole or an extra electron too widely, which makes such ions too stable. An anion counts only if it holds its electron, in ωB97M-V and at its own structure, since the energy of one that doesn't depends on the basis.", "shared_terms": "Every method's value includes the same spin–orbit shift, from two-component X2C with Boettger's screening, in a split-valence basis, with 30% exact and 70% non-collinear Slater exchange, whose spin part is scaled where a transition metal's spin would otherwise change. In tests that scaling itself lowered a state by up to 0.14 eV (2% of an ionisation energy), and which states had it isn't recorded. The shift can also miss much of a degenerate level's lowering, which matters most in small radicals of heavy metals. Adiabatic values and thresholds are for 0 K, with the same unscaled zero-point energies. Vertical ones have none. An affinity is positive where the anion lies below the neutral.", "neutrals_whose_search_was_refined_in_PBE0-D3(BJ)_in_dft": ["Si(NEt2)2", "NEt2"]}, "checks_against_measurements": ["On 58 measured vertical ionisation energies of main-group molecules (all closed-shell, and mostly halides, hydrides and organics), ωB97M-V is off by a mean of 0.14 eV (1.3%), which passes the limit of 3% that was set beforehand, as do its trends. It had no case like this one, so this counts as unchecked.", "On 34 measured adiabatic ionisation energies of main-group molecules (mostly small hydrides, halides and alkyls, and none of Ga, In, Sn or Zn), ωB97M-V is off by a mean of 0.16 eV (1.6%), which passes the limit of 3% that was set beforehand, as do its trends. It had no case like this one, so this counts as unchecked.", "On 16 measured thresholds of dissociative ionisation (of halomethanes, three hydrides and three carbonyls), ωB97M-V is off by a mean of 0.25 eV (2.1%), which passes the limit of 3% that was set beforehand, as do its trends. It had no case like this one, so this counts as unchecked.", "Vertical affinities and the other thresholds have no check of their own."], "check_of_the_search": "120 of these molecules, of up to 25 atoms, were drawn at random and calculated again from other starts, with twice the search. Of 63 main-group ones, 59 kept their ionisation energies and adiabatic affinity within 0.05 eV (about 0.5% of an ionisation energy), and in 1 a value changed by over 0.2 eV or only one search found the ion. Of 57 with a transition metal, 54 kept their ionisation energies and adiabatic affinity within 0.05 eV (about 0.5% of an ionisation energy), and in none a value changed by over 0.2 eV or only one search found the ion.", "check_in_a_second_code": "Psi4 1.11 repeated ωB97M-V's single points for 56 small molecules drawn at random, from its own first guess and with no search for the electronic state. Of 99 adiabatic ionisation energies and affinities, 88 agree within 0.02 eV (about 0.2% of an ionisation energy, or 1% of an affinity), and 9 differ by over 0.1 eV. In 8 of those Psi4's total energies are the higher, as they would be if it stopped in a higher state. The median difference is 0.3 meV. ", "doubts": ["Some of these results are doubtful; see the notes after them."], "ionisation": {"vertical_ionisation_energy": {"eV": {"ωB97M-V": 7.53, "PBE0-D3(BJ)": 7.26, "r²SCAN-D4": 7.09, "B2GP-PLYP-D3(BJ)": 7.4}, "agreement": "They agree on its sign, and span 0.44 eV (6% of ωB97M-V's).", "of_which_eV": {"spin–orbit": 0.0}}, "adiabatic_ionisation_energy": {"eV": {"ωB97M-V": 7.19, "PBE0-D3(BJ)": 6.93, "r²SCAN-D4": 6.83, "B2GP-PLYP-D3(BJ)": 7.04}, "agreement": "They agree on its sign, and span 0.36 eV (5% of ωB97M-V's).", "of_which_eV": {"zero-point": 0.0, "spin–orbit": 0.0}}, "the_ion's_relaxation_from_the_neutral's_structure_in_ωB97M-V_eV": -0.33, "the_orbital_that_is_emptied_in_ωB97M-V": {"percent_on": {"N 2p": 45, "Si 3s": 19, "Si 3p": 18, "C 2p": 7, "H 1s": 6}, "rms_radius_Å": 2.1, "without_that_electron_it_is_a": "doublet"}}, "attachment": {"notes": ["At the neutral's structure, Si(NEt2)2⁻ isn't bound in these calculations, so no vertical affinity is given.", "The lowest form found of Si(NEt2)2⁻ doesn't hold its electron in ωB97M-V."]}, "breaking": {"a_threshold_is": "The least energy that an electron has to bring, for two parts at rest in their lowest forms. An ion can appear later than that, since no barrier or rate of breaking is calculated, and attachment happens only at the molecule's resonances, which aren't calculated either. A negative threshold means that the step gives out energy. To break a bond into neutrals or an ion pair, an electron usually has to excite the molecule first, which can take several eV more than the energy given. Only the breaks that are listed were calculated, and another, such as one within a ligand or the loss of H2 or HX, may need less.", "breaks": [{"parts": [{"species": "Si(NEt2)", "name": "(diethylamido)silicon", "spins": {"Si(NEt2)": "doublet", "Si(NEt2)⁺": "singlet", "Si(NEt2)⁻": "triplet"}, "in_ωB97M-V_eV": {"adiabatic ionisation energy": 5.89, "adiabatic electron affinity": 0.07}}, {"species": "NEt2", "name": "diethylaminyl radical", "spins": {"NEt2": "doublet", "NEt2⁺": "singlet", "NEt2⁻": "singlet"}, "in_ωB97M-V_eV": {"adiabatic ionisation energy, to NEt2⁺ (rearranged)": 5.09, "adiabatic electron affinity": 0.66}, "notes": ["NEt2⁺ has 1 stretched or broken C–H bond (1.97 Å) and 1 new N–H contact at a bonding distance (1.02 Å).", "In the search's def2-SVP, the lowest form with the neutral's bonds is a triplet 3.6 eV higher, which may not be a minimum."]}], "thresholds": [{"bond dissociation energy at 0 K": "Si(NEt2)2 → Si(NEt2) + NEt2", "eV": {"ωB97M-V": 3.53, "PBE0-D3(BJ)": 3.3, "r²SCAN-D4": 3.18, "B2GP-PLYP-D3(BJ)": 3.47}, "agreement": "They agree on its sign, and span 0.35 eV (10% of ωB97M-V's).", "of_which_eV": {"zero-point": -0.17, "spin–orbit": 0.0}}, {"dissociative ionisation": "e⁻ + Si(NEt2)2 → Si(NEt2)⁺ + NEt2 + 2 e⁻", "eV": {"ωB97M-V": 9.42, "PBE0-D3(BJ)": 9.43, "r²SCAN-D4": 9.36, "B2GP-PLYP-D3(BJ)": 9.51}, "agreement": "They agree on its sign, and span 0.15 eV (2% of ωB97M-V's).", "of_which_eV": {"zero-point": -0.19, "spin–orbit": 0.0}, "dissociation_energy_of_Si(NEt2)2⁺_into_these_in_ωB97M-V_eV": 2.23}, {"dissociative ionisation": "e⁻ + Si(NEt2)2 → Si(NEt2) + NEt2⁺ (rearranged) + 2 e⁻", "eV": {"ωB97M-V": 8.63, "PBE0-D3(BJ)": 8.47, "r²SCAN-D4": 8.44, "B2GP-PLYP-D3(BJ)": 8.53}, "agreement": "They agree on its sign, and span 0.19 eV (2% of ωB97M-V's).", "of_which_eV": {"zero-point": -0.05, "spin–orbit": 0.0}, "dissociation_energy_of_Si(NEt2)2⁺_into_these_in_ωB97M-V_eV": 1.43}, {"dissociative attachment": "e⁻ + Si(NEt2)2 → Si(NEt2)⁻ + NEt2", "eV": {"ωB97M-V": 3.47, "PBE0-D3(BJ)": 3.06, "r²SCAN-D4": 2.87, "B2GP-PLYP-D3(BJ)": 3.39}, "agreement": "They agree on its sign, and span 0.60 eV (17% of ωB97M-V's).", "of_which_eV": {"zero-point": -0.25, "spin–orbit": 0.0}}, {"dissociative attachment": "e⁻ + Si(NEt2)2 → Si(NEt2) + NEt2⁻", "eV": {"ωB97M-V": 2.87, "PBE0-D3(BJ)": 2.72, "r²SCAN-D4": 2.58, "B2GP-PLYP-D3(BJ)": 2.8}, "agreement": "They agree on its sign, and span 0.29 eV (10% of ωB97M-V's).", "of_which_eV": {"zero-point": -0.26, "spin–orbit": 0.0}}, {"ion pair": "e⁻ + Si(NEt2)2 → Si(NEt2)⁻ + NEt2⁺ (rearranged) + e⁻", "eV": {"ωB97M-V": 8.56, "PBE0-D3(BJ)": 8.23, "r²SCAN-D4": 8.13, "B2GP-PLYP-D3(BJ)": 8.46}, "agreement": "They agree on its sign, and span 0.43 eV (5% of ωB97M-V's).", "of_which_eV": {"zero-point": -0.12, "spin–orbit": 0.0}}]}], "notes": ["In ωB97M-V the lowest dissociative ionisation here is e⁻ + Si(NEt2)2 → Si(NEt2) + NEt2⁺ (rearranged) + 2 e⁻, at 8.63 eV. It's the lowest in the other methods too.", "Of the thresholds given, the lowest whose ion keeps its own bonds is e⁻ + Si(NEt2)2 → Si(NEt2)⁺ + NEt2 + 2 e⁻, at 9.42 eV.", "In ωB97M-V the lowest dissociative attachment here is e⁻ + Si(NEt2)2 → Si(NEt2) + NEt2⁻, at 2.87 eV. It's the lowest in the other methods too."]}, "structures": [{"species": "Si(NEt2)2", "spin": "singlet", "in_ωB97X-D3(BJ)": {"parts": [{"part": "Si", "count": 1, "Hirshfeld_charge_e": 0.15}, {"part": "NEt2", "count": 2, "distances_Å": {"Si–N": 1.728}, "Hirshfeld_charge_e": -0.07}], "angles_degrees": {"N–Si–N": [106]}, "zero_point_energy_eV": 7.687, "atoms_Å": "Si 0.000 0.000 0.000; C -0.213 2.883 2.736; C -0.174 1.370 2.522; N 0.557 0.955 1.329; C 1.901 1.512 1.177; C 2.887 1.013 2.231; H 0.773 3.300 2.992; H -0.895 3.122 3.568; H -0.579 3.395 1.832; H -1.206 1.011 2.417; H 0.238 0.886 3.429; H 1.868 2.616 1.187; H 2.264 1.226 0.175; H 2.587 1.318 3.247; H 2.948 -0.086 2.212; H 3.894 1.421 2.046; C -2.794 -1.269 2.594; C -1.422 -1.534 1.976; N -1.259 -1.007 0.624; C -2.131 -1.604 -0.391; C -2.023 -3.123 -0.513; H -3.595 -1.779 2.038; H -3.027 -0.193 2.603; H -2.826 -1.638 3.632; H -1.236 -2.623 1.970; H -0.632 -1.107 2.607; H -3.182 -1.317 -0.207; H -1.861 -1.147 -1.358; H -2.400 -3.645 0.380; H -0.975 -3.424 -0.670; H -2.615 -3.475 -1.373"}}, {"species": "Si(NEt2)2⁺", "spin": "doublet", "⟨S²⟩_in_ωB97M-V": 0.75, "starts_relaxed": {"by the learned potential": 34, "by DFT": 3}, "in_ωB97X-D3(BJ)": {"parts": [{"part": "Si", "count": 1, "Hirshfeld_charge_e": 0.52, "Hirshfeld_spin": 0.62}, {"part": "NEt2", "count": 2, "distances_Å": {"Si–N": 1.665}, "Hirshfeld_charge_e": 0.24, "Hirshfeld_spin": 0.18}], "angles_degrees": {"N–Si–N": [119]}, "zero_point_energy_eV": 7.683, "atoms_Å": "Si 0.000 0.000 0.000; C -0.076 -2.623 1.231; C 1.273 -2.339 0.593; N 1.335 -0.996 -0.008; C 2.558 -0.690 -0.783; C 3.816 -0.651 0.076; H -0.070 -3.613 1.710; H -0.889 -2.626 0.485; H -0.315 -1.888 2.020; H 1.497 -3.080 -0.192; H 2.068 -2.412 1.352; H 2.655 -1.455 -1.572; H 2.408 0.273 -1.292; H 4.671 -0.342 -0.543; H 3.718 0.066 0.907; H 4.056 -1.636 0.500; C 1.025 3.333 1.466; C 1.378 2.372 0.338; N 0.214 1.641 -0.204; C -0.853 2.460 -0.803; C -1.937 1.604 -1.436; H 0.379 4.155 1.127; H 0.519 2.806 2.290; H 1.947 3.784 1.863; H 2.106 1.630 0.695; H 1.849 2.909 -0.503; H -1.287 3.121 -0.037; H -0.380 3.104 -1.563; H -2.686 2.237 -1.934; H -2.477 1.004 -0.683; H -1.520 0.928 -2.204"}}], "notes_on_the_results": {"doubts": ["The singlet of Si(NEt2)⁻ lies too close to its triplet to be sure of its spin."]}, "run_times": ["ωB97X-D3(BJ) relaxations of a neutral species, with its vibrations, and its single points in four functionals and with spin–orbit coupling, and its ions at that structure, its Hartree–Fock orbitals and its dipole in small fields, in PySCF (31 atoms): 1,583 s on 16 vCPUs (AMD EPYC).", "search over the ions' shapes, conformers and spins, with the learned potential OrbMol-v2, 3 runs (15 to 31 atoms): 105 to 212 s each on 4 vCPUs (AMD EPYC).", "ωB97X-D3(BJ) relaxations of a cation, with its vibrations, and its single points in four functionals and with spin–orbit coupling, in PySCF (31 atoms): 1,978 s on 16 vCPUs (AMD EPYC).", "ωB97X-D3(BJ) relaxations of an anion, in PySCF (31 atoms): 3,424 s on 16 vCPUs (Intel Xeon).", "search over shapes, conformers and spins, with the learned potential OrbMol-v2 (16 atoms): 39 s on 4 vCPUs (Intel Xeon).", "ωB97X-D3(BJ) relaxations of a neutral species, with its vibrations, and its single points in four functionals and with spin–orbit coupling, and its ions at that structure, its Hartree–Fock orbitals and its dipole in small fields, in PySCF (16 atoms): 810 s on 8 vCPUs (AMD EPYC).", "ωB97X-D3(BJ) relaxations of a cation, with its vibrations, and its single points in four functionals and with spin–orbit coupling, in PySCF (16 atoms): 257 s on 8 vCPUs (AMD EPYC).", "ωB97X-D3(BJ) relaxations of an anion, with its vibrations, and its single points in four functionals and with spin–orbit coupling, in PySCF (16 atoms): 721 s on 8 vCPUs (AMD EPYC).", "ωB97X-D3(BJ) relaxations of a neutral species, with its vibrations, and its single points in four functionals and with spin–orbit coupling, and its ions at that structure, its Hartree–Fock orbitals and its dipole in small fields, in PySCF (15 atoms): 705 s on 4 vCPUs (AMD EPYC).", "ωB97X-D3(BJ) relaxations of a cation, with its vibrations, and its single points in four functionals and with spin–orbit coupling, in PySCF (15 atoms): 371 s on 4 vCPUs (AMD EPYC).", "ωB97X-D3(BJ) relaxations of an anion, with its vibrations, and its single points in four functionals and with spin–orbit coupling, in PySCF (15 atoms): 432 s on 4 vCPUs (AMD EPYC)."]}